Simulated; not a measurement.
{"formula": "In5As3S3", "space_group": "Pmm2", "property": "dielectric response", "method": {"name": "r²SCAN perturbation theory for the field, and r²SCAN+rVV10 finite displacements for the vibrations, at 0 K", "program": "dft", "known_error": "In our tests against measurements, in r²SCAN, electronic permittivities of main-group and closed-shell compounds were typically 4% too high (65 crystals), and static ones under 20 were 4% off (85, mostly measured at room temperature)."}, "notes": ["In our tests on crystals that have gaps under 1.5 eV and no Pb or Bi, the electronic permittivity was up to 40% off.", "The indices and the reflectance, at normal incidence, hold well below the gap and above the vibrations, and the polarisability is by Clausius and Mossotti's relation. A single permittivity is a mean over directions, and the single index and the reflectance follow from the mean electronic permittivity. The principal indices are listed lowest first, and the birefringence is their spread.", "Tensors have x along a and y in the plane of a and b, and a Born tensor is that of the atom at its site's listed position, with a row for each direction of the field. An element's sites are numbered in the structure's order.", "The listed frequencies are harmonic, at Γ and transverse, with each degenerate set given once. Stability away from Γ wasn't calculated.", "The static permittivity is for a cell that keeps its shape, so it leaves out any part from a piezoelectric strain."], "caution": "Some of these results are doubtful; see the notes after them.", "values": {"static_permittivity": 12.7, "electronic_permittivity": 8.14, "ionic_permittivity": 4.52, "refractive_index": 2.85, "principal_refractive_indices": [2.768, 2.833, 2.955], "birefringence": 0.186, "reflectance_below_the_gap": 0.231, "electronic_polarisability_Å3_per_formula_unit": 51.7, "static_permittivity_tensor": [[16.0, 0, 0], [0, 10.9, 0], [0, 0, 11.1]], "electronic_permittivity_tensor": [[8.73, 0, 0], [0, 7.66, 0], [0, 0, 8.03]], "born_charges_e": [{"site": "In1", "mean": 2.22, "tensor": [[2.49, 0, 0], [0, 1.77, 0], [0, 0, 2.4]]}, {"site": "In2", "mean": 3.02, "tensor": [[3.04, 0, 0], [0, 3.7, -0.76], [0, 0.94, 2.32]]}, {"site": "In3", "mean": 2.49, "tensor": [[2.61, 0, 0], [0, 2.05, 0.04], [0, 0.02, 2.8]]}, {"site": "As1", "mean": -2.08, "tensor": [[-2.42, 0, 0], [0, -1.64, 0], [0, 0, -2.19]]}, {"site": "As2", "mean": -2.09, "tensor": [[-2.18, 0, 0], [0, -1.88, -0.06], [0, -0.24, -2.22]]}, {"site": "S1", "mean": -2.12, "tensor": [[-1.02, 0, 0], [0, -3.96, 0], [0, 0, -1.38]]}, {"site": "S2", "mean": -2.42, "tensor": [[-2.99, 0, 0], [0, -1.96, 0.82], [0, 0.59, -2.32]]}], "infrared_active_frequencies_cm-1": [45, 45, 50, 52, 57, 64, 89, 90, 104, 125, 160, 190, 202, 209, 216, 219, 221, 226, 229, 233, 237, 247, 296, 310, 320, 361], "permittivity_that_each_adds": [0.04, 0.48, 0.88, 0.01, 0.1, 0.06, 0.09, 0.0, 0.16, 0.0, 0.01, 0.03, 0.04, 0.0, 0.11, 0.45, 0.24, 0.35, 0.47, 0.0, 0.01, 0.45, 0.16, 0.18, 0.01, 0.19], "other_optical_frequencies_cm-1": [32, 56, 225, 246], "highest_polar_longitudinal_frequency_cm-1": 378}, "structure": {"cell": {"a": 4.167, "b": 12.451, "c": 5.933}, "sites": [["In", "1a", 0, 0, 0], ["In", "2g", 0, 0.3485, 0.0274], ["In", "2h", 0.5, 0.1768, 0.5052], ["As", "1c", 0.5, 0, 0.2634], ["As", "2g", 0, 0.1779, 0.7669], ["S", "1b", 0, 0.5, 0.7775], ["S", "2h", 0.5, 0.3461, 0.2776]], "relaxed_in": "r²SCAN+rVV10", "starting_structure": "a calculated one, made by putting other elements into a structure from the Materials Project or the Crystallography Open Database and relaxing it with the learned potential PET-OMat"}, "ground_state": {"method": "r²SCAN+rVV10", "program": "dft", "energy_above_hull_meV_per_atom": 55, "magnetic_order": "none"}, "notes_on_the_results": {"notes": ["The least direct gap is only 0.64 eV in r²SCAN, whose gaps are usually too narrow, so the electronic permittivity and the figures that follow from it may be too large. In our tests r²SCAN's ε∞ was 7% above measurement in GaAs, but 29% in Cu₂O, whose band edge has d states.", "Of the 4.52 that the ions add to the mean permittivity, 0.88 comes from the vibration at 50 cm⁻¹ (kinetic energy 53% S and 38% In), 0.48 from that at 45 cm⁻¹ (47% S, 37% In and 16% As) and 0.47 from that at 229 cm⁻¹ (57% As and 38% In). The polar vibrations' mean frequency, weighted by what each adds and taken over inverse squares, is 79 cm⁻¹.", "The lowest optical vibration's kinetic energy is 73% In, 17% As and 10% S, and the highest one's 83% S and 16% In.", "The remaining notes are on the crystal's structure and ground state.", "At its size, the gap in r²SCAN+rVV10 is typically 20 to 40% too narrow, by our tests, and can be under half the real one."]}, "run_times": {"this_property": ["r²SCAN+rVV10 finite-difference Γ-point phonons with their ground state (11 atoms, 150 k-points): 3.5 min on 16 vCPUs (AMD EPYC).", "r²SCAN DFPT permittivity and Born charges with their ground state (11 atoms, 150 k-points, further k-points of its own for the field's response): 65 s on 16 vCPUs (AMD EPYC).", "Together these used 74 vCPU-minutes."]}}